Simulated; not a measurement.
{"formula": "SrCoPuO6", "space_group": "P-31c", "property": "orbital make-up of the electronic states", "method": {"name": "r²SCAN+U (U = 2.3 eV on Co and 1 eV on Pu), with Löwdin's projections of the states", "program": "dft", "known_error": "We haven't tested it with a U on an f shell, and without a U another choice of orbitals often changes a share by 10 to 60% of itself, and typically moves a centre by 0.1 eV, or by 0.3 for an early metal's d and 0.7 for a metal's p."}, "notes": ["The DFT code projects the states on free atoms' orbitals, made orthogonal by Löwdin's method, and our own script averages over energy, so counts and shares are approximate.", "A shell's centre is the mean energy of the middle 80% of its filled states, over all its element's atoms, and its marks are the means around their 10% and 90% points. Its count includes its share of the bonds, so a formally empty shell has one too.", "What a shell has below the lowest energy that is counted, as in the 2s bands of N, O and F, is left out, so its count can be short.", "Energies are from the valence-band top, and states are counted down to −12 eV. A shell may have gaps between its marks, so its centre is a mean and needn't be a level. Weight in a distant band can pull a mark far out, and the centre too.", "The U lowers the filled states of the shell that it acts on and raises the empty ones, so these figures depend on its size.", "In reality the 5f states of Pu are much changed by spin–orbit coupling and by correlation, which are left out, so their figures are only a rough guide.", "The shares of the highest filled and the lowest empty state are means over any states that are degenerate with them. Those within 0.3 eV can differ, since a flatter band nearby can outweigh that state.", "The rest of the states lies in shells that aren't named, such as most elements' outer s, or in no orbital, as between the atoms. Most metals' empty p shells aren't projected on, so their neighbours' counts and shares take in part of that weight.", "The empty d shell of Sr is projected on for the shares, and not for the counts.", "The d shells of Sr and Pu are wide enough to take in part of the neighbours' states, so their weight in the filled states can be too high.", "The remaining notes are on the crystal's structure and ground state.", "With spin–orbit coupling a gap in r²SCAN+U is usually too narrow, so it needn't be nearer the real one than the gap without.", "r²SCAN+U can choose the wrong magnetic order, or give one to a crystal that really has none."], "caution": "The crystal's structure or ground state is in some doubt; see the notes after the results.", "structure": {"cell": {"a": 5.114, "c": 11.033}, "sites": [["Sr", "2b", 0, 0, 0], ["Co", "2c", "1/3", "2/3", 0.25], ["Pu", "2d", "2/3", "1/3", 0.25], ["O", "12i", 0.0133, 0.3719, 0.1513]], "relaxed_in": "r²SCAN+U (U = 2.3 eV on Co and 1 eV on Pu)", "starting_structure": "a calculated one from the Alexandria database"}, "values": {"filled_shells": {"Co 3d": {"electrons_per_atom": 7.1, "centre_eV": -2.32, "lower_mark_eV": -4.5, "upper_mark_eV": -0.4}, "Pu 6d": {"electrons_per_atom": 1.6, "centre_eV": -4.05, "lower_mark_eV": -5.2, "upper_mark_eV": -1.8}, "Pu 5f": {"electrons_per_atom": 4.7, "centre_eV": -2.24, "lower_mark_eV": -4.0, "upper_mark_eV": -0.9}, "O 2p": {"electrons_per_atom": 4.6, "centre_eV": -2.78, "lower_mark_eV": -4.7, "upper_mark_eV": -0.7}}, "shares_within_0.3_eV_of_the_valence_band_top_percent": {"O 2p": 58, "Co 3d": 33, "Pu 5f": 4, "Sr 4d": 1, "the rest": 3}, "shares_within_0.3_eV_of_the_conduction_band_bottom_percent": {"Pu 5f": 75, "O 2p": 17, "Co 3d": 5, "Sr 4d": 1, "the rest": 2}, "shares_of_the_highest_filled_state_percent": {"O 2p": 59, "Co 3d": 33, "Pu 5f": 4, "the rest": 4}, "shares_of_the_lowest_empty_state_percent": {"Pu 5f": 75, "O 2p": 13, "Co 3d": 7, "Sr 4d": 2, "the rest": 2}, "other_spins_edge_below_the_valence_band_top_eV": 0.0, "other_spins_edge_above_the_conduction_band_bottom_eV": 0.24, "top_and_bottom_have_opposite_spins": false}, "ground_state": {"method": "r²SCAN+U", "program": "dft", "energy_above_hull_meV_per_atom": 102, "magnetic_order": "ferromagnetic", "kind_of_order_is_decided_in_this_method": false}, "notes_on_the_results": {"notes": ["The remaining notes are on the crystal's structure and ground state.", "The ground state's moments on plutonium are the spins alone, without the orbital moments that spin–orbit coupling brings. The real moments on plutonium, and their order, may be quite different, or they may vanish.", "The magnetic order is undecided, since the lowest states are too close to rank with confidence.", "The electrons with a U may settle in several states, and this is the lowest that a search found in this cell."]}, "run_times": {"this_property": ["r²SCAN+U single point with density of states, 2 runs (18 atoms, 108 k-points, 845-point k-mesh for the density of states, spin-polarised): 49 to 68 s each on 16 vCPUs (Intel Xeon).", "Of these, the runs added for the analysis of the shells (methods run: r²SCAN+U) used 13 vCPU-minutes.", "Of these, the runs added for the analysis of the band edges (methods run: r²SCAN+U) used 18 vCPU-minutes.", "A calculation may also rest on runs that weren't added for it."]}}